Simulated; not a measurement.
{"formula": "PtZn3", "space_group": "I4/mmm", "property": "phonon-limited electrical resistivity", "method": {"name": "Harmonic phonons and their coupling to the electrons by linear response in r²SCAN, without spin–orbit coupling, and then the Boltzmann equation, whose result our own script scales to the converged plasma energy", "program": "dft", "known_error": "In our tests it gave 0.35 to 1.6 times the measured resistivities of 37 compounds, and typically 0.85 times."}, "notes": ["The mesh of phonons stands for a supercell 11 Å wide. The electrons' smearing of 0.4 eV, with which the phonons were calculated, can hide a weak charge-density wave. For the sums over the Fermi surface, the phonons and their coupling were interpolated onto a much denser mesh.", "The resistivity that is given without an axis is the inverse of the conductivity's mean over directions, the mean free path is a mean too, and the plasma energy a root mean square.", "Spin–orbit coupling is left out, which may matter with Pt.", "In our tests on 20 superconductors, λ in r²SCAN was typically 1.5 times the value inferred from experiment."], "caution": "The crystal's structure or ground state is in some doubt; see the notes after the results.", "structure": {"cell": {"a": 3.74, "c": 7.966}, "sites": [["Pt", "2a", 0, 0, 0], ["Zn", "2b", 0, 0, 0.5], ["Zn", "4d", 0, 0.5, 0.25]], "relaxed_in": "r²SCAN", "starting_structure": "a calculated one from the Materials Project"}, "values": {"resistivity_300K_microohm_cm": 10, "resistivity_by_axis_300K_microohm_cm": {"a": 8.5, "c": 16}, "resistivity_rise_300K_percent_per_K": 0.35, "resistivity_77K_microohm_cm": 2.0, "resistivity_of_8nm_wire_along_best_of_three_axes_300K_microohm_cm": 22, "current_weighted_mean_free_path_300K_nm": 12, "drude_lifetime_300K_fs": 11, "electronic_thermal_conductivity_by_wiedemann_franz_300K_W_per_m_K": 73, "plasma_energy_eV": 6.8, "plasma_energy_by_axis_eV": {"a": 7.5, "c": 5.2}, "root_mean_square_fermi_speed_1e6_m_per_s": 1.07, "states_of_both_spins_at_fermi_level_per_eV_per_atom": 0.21, "electron_phonon_coupling_lambda": 0.37, "transport_electron_phonon_coupling": 0.41, "phonon_energy_below_which_half_of_the_transport_coupling_lies_meV": 9.5, "phonon_energy_below_which_half_of_the_resistivity_at_77K_lies_meV": 8.8}, "ground_state": {"method": "r²SCAN", "program": "dft", "energy_above_hull_meV_per_atom": 0, "magnetic_order": "none"}, "notes_on_the_results": {"notes": ["In μΩ cm, the resistivity is 1207 times the transport coupling, λ_tr, over the square of the plasma energy in eV, times 0.98 for how fully 300 K excites the phonons, and times 0.95 for the rest: the current favours the states that scatter least, and the bands change within kT of the Fermi level. The rise with temperature and the value at 77 K are by Ziman's formula, which at 77 K lay 10 to 80% above the full Boltzmann equation in our tests.", "The wire is a square one along a, the best of three directions at right angles, whose walls scatter every electron diffusely. Wires in other directions may differ: in our two tests on cubic metals, they gave up to 7% more in NiAl, and about twice as much in ReO₃.", "The mean free path isn't scaled to the converged plasma energy, and its convergence with the mesh for the Fermi surface wasn't checked. With an eighth of the points on the mesh for the Fermi surface, the resistivity comes out 1% lower, and the wire's differs by under 1%. The full mesh's density of states is within 3% of the converged one. The phonons' own mesh wasn't refined. The phonons were calculated directly at none of the wavevectors that would double the primitive cell, so an instability there could be missed.", "The remaining notes are on the crystal's structure and ground state.", "Learned potentials relaxed some other structures of this formula and put them higher, and DFT didn't calculate them, so one may still be lower."]}, "run_times": {"this_property": ["r²SCAN single point (4 atoms, 147 k-points): 6 s on 4 vCPUs (Intel Xeon).", "r²SCAN relaxation (4 atoms, 800 k-points, 5 steps): 12 s on 4 vCPUs (Intel Xeon).", "r²SCAN relaxation (4 atoms, 3,888 k-points, 6 steps): 12 s on 16 vCPUs (Intel Xeon).", "r²SCAN DFPT electron–phonon coupling with its ground state, Boltzmann resistivity and Eliashberg equations (4 atoms, 9×9×9 k-mesh, 3×3×3 q-mesh, 22×22×22 fine k- and q-mesh): 38 min on 16 vCPUs (Intel Xeon).", "Together these used 10 vCPU-hours."]}}